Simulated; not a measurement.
{"formula": "NaPd3Ge2", "space_group": "Imma", "property": "electric field gradients and quadrupole couplings", "method": {"name": "r²SCAN", "program": "our DFT code", "known_error": "In our tests on 74 crystals, 83 quadrupole couplings of various elements lay typically 10% from the measured ones, and within 25% four times in five, though small ones can be far off."}, "notes": ["The gradients are for atoms at rest. Vzz is the tensor's principal value of largest size. A coupling is the size of eQVzz/h, for the isotope's tabulated quadrupole moment Q (Stone, IAEA, INDC(NDS)-0833, 2021). A site's number counts its element's sites in the structure's order."], "caution": "Some of these results are doubtful; see the notes after them.", "structure": {"cell": {"a": 7.294, "b": 10.011, "c": 5.8}, "sites": [["Na", "4e", 0, 0.25, 0.7126], ["Pd", "4c", 0.25, 0.25, 0.25], ["Pd", "8f", 0.2991, 0, 0], ["Ge", "8h", 0, 0.0786, 0.1859]], "relaxed_in": "r²SCAN", "starting_structure": "a calculated one from the Open Quantum Materials Database"}, "values": {"sites": {"Na": {"Vzz_1e21_V_per_m2": 0.73, "asymmetry": 0.51, "Vzz_axis": "along a", "isotope": "23Na", "quadrupole_coupling_size_MHz": 1.84, "highest_NQR_line_MHz": 0.959}, "Pd1": {"Vzz_1e21_V_per_m2": 4.39, "asymmetry": 0.68, "isotope": "105Pd", "quadrupole_coupling_size_MHz": 70.1, "highest_NQR_line_MHz": 19.6}, "Pd2": {"Vzz_1e21_V_per_m2": -2.32, "asymmetry": 0.87, "isotope": "105Pd", "quadrupole_coupling_size_MHz": 37.0, "highest_NQR_line_MHz": 10.0}, "Ge": {"Vzz_1e21_V_per_m2": -6.57, "asymmetry": 0.99, "isotope": "73Ge", "quadrupole_coupling_size_MHz": 31.1, "highest_NQR_line_MHz": 4.75}}}, "ground_state": {"method": "r²SCAN", "program": "our DFT code", "energy_above_hull_meV_per_atom": 0, "magnetic_order": "none"}, "notes_on_the_results": {"notes": ["The gradient at Pd1 and Pd2 is what is left of large parts that cancel. In our repeats of gradients over 0.3 × 10²¹ V/m² that passed our other checks, our DFT code's and VASP's sizes differed by over a quarter at 3 of 36 sites of Pd and 12 of 55 of Pt.", "At Pd1, Pd2 and Ge, a coarser mesh of k-points may change the gradient by up to a quarter, or by 0.04 × 10²¹ V/m² where it is small.", "Where the asymmetry is near 1, Vzz's sign and axis say little."]}, "run_times": {"this_property": ["Our DFT code, r²SCAN single point with electric field gradients, 2 runs (12 atoms): 9 s (576 k-points) and 20 s (1,152 k-points) on 16 vCPUs (AMD EPYC)."]}}